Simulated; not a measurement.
{"material": "amorphous Si₄₁Ge₁₇Te₄₂", "nominal_atomic_percent": {"Ge": 17.0, "Si": 41.0, "Te": 42.0}, "how_its_cells_were_made": "A learned potential (a NEP) cooled 6 melts of about 100 atoms (starting temperature 1200 K) at 0.7 K/ps, under 0.3 GPa, and another, PET-MAD, annealed them. VASP, in r²SCAN+rVV10 without spin, then relaxed each glass's atoms and volume at 0 K. The melts were cooled under a load, which was chosen to bring six trial glasses near their measured densities. So fast a quench leaves more disorder than a real glass has, and the composition may really crystallise or unmix.", "cells": 6, "density": {"method": "The volume that VASP's r²SCAN+rVV10 gave after the learned potential's quench.", "known_error": "It was about 4% under the measured density in 32 chalcogenide glasses and films.", "g_per_cm3": 4.4}, "thermal_conductivity": {"method": "Calculated by the harmonic theory of Allen and Feldman, in r²SCAN+rVV10 without spin, by our plane-wave PAW DFT code. That relaxed each cell's atoms again at its volume, to 0.003 eV/Å, and found its force constants by perturbation theory, at 300 eV and Γ. They were interpolated to 4×4×4 wavevectors, with the long-ranged forces of the Born charges. Those forces are left out in cell 6, where the filled and empty levels at that k-point, which may be a defect's, lie within 0.5 eV, and the levels there are smeared by 0.05 eV. A mode's diffusivity sums its couplings to the others by the heat flux, and we gave that sum's delta function a Gaussian's standard deviation of 0.48 to 0.49 meV, which is four spacings of the lower half of the modes. The modes have Bose–Einstein statistics, and the structure is frozen at every temperature. Anharmonicity, the long free paths of sound waves, any electrons' heat and a film's interfaces are left out.", "known_error": "It usually reads low, and it failed its check on changes. For about 35 chalcogenide glasses and films at room temperature, it gave a median of about 0.75 of the measured value, and 0.6 to 1.15 for eight in ten. Most bulk selenides read about 0.7, as did Ge₂Sb₂Te₅, the best-measured film, while one laboratory's films and two Te-rich glasses mostly read high. It followed the changes among bulk Ge–Ga–Se glasses, but among like tellurides it did worse than assuming none. Other temperatures are unchecked, and many such glasses soften or crystallise below 600 K.", "numerical_tests": "In tests on about ten chalcogenide cells, another k-point moved the value at 300 K by up to 4%, and the recommended 500 eV by about 1% at most. Leaving out the Born charges' forces lowered it by 2 to 6%. VASP's force constants, with our own sum, gave 7% more in one cell. Twice the atoms moved GeSe₂'s by −1 ± 3%.", "at_300_k_w_per_m_k": 0.162, "its_standard_error_over_the_cells": 0.005, "by_cell_at_300_k_w_per_m_k": {"1": 0.149, "2": 0.148, "3": 0.159, "4": 0.176, "5": 0.176, "6": 0.161}, "thermal_diffusivity_at_300_k_mm2_per_s": 0.126, "by_temperature_w_per_m_k": {"100 K": 0.14, "150 K": 0.151, "200 K": 0.157, "250 K": 0.16, "300 K": 0.162, "400 K": 0.164, "500 K": 0.164, "600 K": 0.165}}, "minimum_thermal_conductivity": {"method": "Cahill and Pohl's formula, for comparison, with the speeds of sound from Voigt's averages of VASP's r²SCAN+rVV10 elastic constants. For those a learned potential proposed how the ions follow a strain.", "known_error": "It reads high. For about 35 chalcogenides, the value at 300 K was a median 1.3 times the measured one, and 1.1 to 2.1 for eight in ten. Such cells' Young's moduli average about 14% under the measured ones, so the speeds are probably a little low.", "longitudinal_and_transverse_speeds_km_per_s": [3.25, 1.86], "at_300_k_w_per_m_k": 0.4, "at_high_temperature_w_per_m_k": 0.41}, "thermodynamics": {"method": "Our harmonic sums over the same r²SCAN+rVV10 modes of our DFT code, at constant volume.", "known_error": "They weren't checked against measurements. They leave out anharmonicity, expansion, the glass transition and the configurational entropy.", "heat_capacity_j_per_g_k": {"100 K": 0.191, "150 K": 0.236, "200 K": 0.263, "250 K": 0.281, "300 K": 0.291, "400 K": 0.304, "500 K": 0.31, "600 K": 0.313}, "vibrational_entropy_at_300_k_j_per_k_and_mole_of_atoms": 35.8, "zero_point_energy_mev_per_atom": 36.1}, "vibrations": {"method": "Our sums over the same harmonic r²SCAN+rVV10 modes and Allen–Feldman diffusivities of our DFT code, with the cells pooled. A participation ratio is 1 where all atoms share a mode's energy equally.", "known_error": "They weren't checked against measurements. In four cells of various glasses, VASP's wavenumbers agreed within about 5 cm⁻¹ (root mean square). So small a cell describes the lowest band poorly, and overstates a localised mode's participation ratio.", "columns": ["per cent of the modes", "their mean diffusivity in mm²/s", "per cent of the conductivity at 300 K", "their mean participation ratio at Γ", "per cent of the infrared intensity at Γ, by the Born charges of cells 1, 2, 3, 4 and 5"], "by_wavenumber_per_cm": {"0 to 50": [11.9, 0.335, 34.9, 0.24, 2.5], "50 to 100": [26.0, 0.187, 42.0, 0.32, 8.1], "100 to 150": [12.8, 0.091, 9.9, 0.25, 10.0], "150 to 200": [9.6, 0.061, 4.9, 0.17, 11.2], "200 to 250": [6.3, 0.043, 2.1, 0.16, 9.3], "250 to 300": [5.8, 0.036, 1.6, 0.14, 12.9], "300 to 350": [8.5, 0.035, 2.1, 0.1, 22.0], "350 to 400": [7.9, 0.03, 1.6, 0.09, 14.1], "400 to 450": [4.9, 0.014, 0.4, 0.09, 5.3], "450 to 500": [5.3, 0.012, 0.4, 0.08, 4.1], "500 to 550": [1.1, 0.001, 0.0, 0.04, 0.5]}}, "dielectric_response": {"method": "Perturbation theory in r²SCAN+rVV10 by our DFT code, on one shifted k-point, with the ions' part from the harmonic modes at Γ. One soft mode can dominate that part in a cell, so these are medians over cells 1, 2, 3, 4 and 5.", "known_error": "These weren't checked against measurements, and defect levels in a quenched cell's gap can inflate them. In 99 chalcogenide cells the electronic constant was a median 6% above that of a method in VASP, and the static one 9%. In cells 1, 2, 3, 4 and 5, the program warned that the k-points may be too few for this response.", "electronic_dielectric_constant": 12.9, "static_dielectric_constant": 16.9, "mean_born_charges_e": {"Ge": 1.22, "Si": 0.87, "Te": -1.22}}, "run_times": ["r²SCAN+rVV10 relaxation, perturbation theory with a field and Allen–Feldman sums in our DFT code, 5 runs (100 atoms): 715 to 822 s each on 16 vCPUs (AMD EPYC).", "r²SCAN+rVV10 relaxation, perturbation theory and Allen–Feldman sums in our DFT code (100 atoms): 785 s on 16 vCPUs (AMD EPYC)."]}